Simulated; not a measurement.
{"formula": "C6H12N2O5S", "space_group": "P-1", "property": "Bader charges", "method": {"name": "r²SCAN+rVV10, with Bader's analysis of the density", "program": "our DFT code", "known_error": "In our tests on over 100 crystals, our DFT code's and VASP's mean charges of an element differed by 0.01 e in the median, and by about 0.3 e at most, in perchlorates, where our DFT code's match a calculation with all the electrons."}, "notes": ["Sites are numbered by element in the order of the structure's list, and are given only where an element's atoms differ by 0.05 e or more.", "A Bader charge is not an oxidation state: in a salt it's usually smaller, and in an alloy it also counts how the atoms share the space.", "Our own script averages the atoms' charges, and gives any maximum of the density on a bond between two like atoms of a non-metal or metalloid to those atoms.", "The remaining notes are on the crystal's structure and ground state.", "In a crystal of molecules, the gap in r²SCAN+rVV10 was typically 35 to 45% narrower than by G₀W₀ in our tests."], "structure": {"cell": {"a": 5.215, "b": 6.805, "c": 12.315, "alpha": 80.31, "beta": 83.02, "gamma": 86.24}, "sites": [["C", "2i", 0.056, 0.2565, 0.2662], ["C", "2i", 0.0764, 0.2736, 0.3843], ["C", "2i", 0.0788, 0.2187, 0.0453], ["C", "2i", 0.1314, 0.6801, 0.9046], ["C", "2i", 0.1435, 0.6607, 0.7939], ["C", "2i", 0.2707, 0.1367, 0.1088], ["H", "2i", 0.0924, 0.2033, 0.9586], ["H", "2i", 0.1669, 0.4135, 0.3867], ["H", "2i", 0.1487, 0.7447, 0.4659], ["H", "2i", 0.1677, 0.6849, 0.2032], ["H", "2i", 0.199, 0.1507, 0.4214], ["H", "2i", 0.284, 0.6155, 0.9538], ["H", "2i", 0.2832, 0.844, 0.562], ["H", "2i", 0.2843, 0.5922, 0.569], ["H", "2i", 0.3042, 0.5793, 0.7547], ["H", "2i", 0.3942, 0.0873, 0.2643], ["H", "2i", 0.44, 0.0518, 0.08], ["H", "2i", 0.4539, 0.703, 0.1675], ["O", "2i", 0.0147, 0.2185, 0.6522], ["O", "2i", 0.3032, 0.1641, 0.7944], ["O", "2i", 0.3024, 0.6437, 0.1489], ["O", "2i", 0.4285, 0.3764, 0.6186], ["O", "2i", 0.4192, 0.0199, 0.628], ["N", "2i", 0.1787, 0.7271, 0.5488], ["N", "2i", 0.2534, 0.1568, 0.2159], ["S", "2i", 0.2896, 0.1967, 0.6735]], "relaxed_in": "r²SCAN+rVV10", "starting_structure": "a measured one from the Crystallography Open Database"}, "values": {"mean_charges_e": {"C": 0.23, "H": 0.34, "O": -1.39, "N": -1.27, "S": 4.05}, "charges_of_unlike_sites_e": {"C1": 0.52, "C2": 0.31, "C3": 0.03, "C4": -0.01, "C5": 0.03, "C6": 0.48, "H1": 0.15, "H2": 0.12, "H3": 0.53, "H4": 0.59, "H5": 0.1, "H6": 0.12, "H7": 0.51, "H8": 0.54, "H9": 0.12, "H10": 0.54, "H11": 0.13, "H12": 0.62, "O1": -1.43, "O2": -1.43, "O3": -1.24, "O4": -1.43, "O5": -1.43, "N1": -1.19, "N2": -1.36}, "mean_basin_volumes_Å3": {"C": 9.6, "H": 3.7, "O": 16.5, "N": 12.5, "S": 3.5}}, "ground_state": {"method": "r²SCAN+rVV10", "program": "our DFT code", "energy_above_hull_meV_per_atom": 134, "magnetic_order": "none"}, "run_times": {"this_property": ["Our DFT code, r²SCAN+rVV10 single point with Bader charges (52 atoms, 105 k-points): 38 s on 16 vCPUs (AMD EPYC)."]}}